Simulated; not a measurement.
{"formula": "Ni2Pd", "space_group": "Fd-3m", "property": "electric field gradients and quadrupole couplings", "method": {"name": "r²SCAN", "program": "our DFT code", "known_error": "In our tests on 74 crystals, none a known magnet or with a U, 83 quadrupole couplings lay typically 10% from the measured ones, but small ones can be far off, and in four salts with nearly degenerate d orbitals Fe's Mössbauer splittings were mostly 1.6 to 3 times too large."}, "notes": ["The gradients are for atoms at rest. Vzz is the tensor's principal value of largest size. A coupling is the size of eQVzz/h, for the isotope's tabulated quadrupole moment Q (Stone, IAEA, INDC(NDS)-0833, 2021).", "The gradient at Ni is less sure than the known error says. In our repeats of gradients over 0.3 × 10²¹ V/m² that passed our other checks, our DFT code's and VASP's sizes differed by over a quarter at 17 of 48 sites of Ni and 12 of 44 of Ir, against 4% of all others.", "The gradients are those of the magnetic state, whose order, uneven filling of the orbitals or slight distortion can give a site a gradient or an asymmetry that the structure's symmetry forbids. Where it makes a site's atoms differ, the largest is given. An NQR line leaves out the hyperfine field of that order, which would split it.", "The remaining notes are on the crystal's structure and ground state.", "r²SCAN can give a metal moments that are too large, or that the real one lacks, and can choose the wrong order."], "caution": "Some of these results are doubtful; see the notes after them.", "structure": {"origin_choice": 2, "cell": {"a": 6.624}, "sites": [["Ni", "16c", 0, 0, 0], ["Pd", "8b", 0.375, 0.375, 0.375]], "relaxed_in": "r²SCAN", "starting_structure": "a calculated one from the Alexandria database"}, "values": {"sites": {"Ni": {"Vzz_1e21_V_per_m2": 0.66, "asymmetry": 0.0, "Vzz_axis": "along ⟨111⟩", "isotope": "61Ni", "quadrupole_coupling_size_MHz": 2.57, "highest_NQR_line_MHz": 1.28}, "Pd": {"Vzz_1e21_V_per_m2": 0.0}}}, "ground_state": {"method": "r²SCAN", "program": "our DFT code", "energy_above_hull_meV_per_atom": 81, "magnetic_order": "ferromagnetic"}, "notes_on_the_results": {"notes": ["At Ni, a coarser mesh of k-points changes the gradient by 8%.", "Among the atoms of Ni, Vzz lies along 4 different directions.", "By Löwdin's projections, Ni's d orbitals hold 8.81 electrons, and dxy + dx²−y² − (dxz + dyz)/2 − dz² is +0.07, with z along the axis of Vzz. These counts move charge from anions to cations, so they compare only between sites with like neighbours, and to about 0.03 electron. A positive imbalance makes Vzz more positive, but uneven p orbitals, which aren't counted, often outweigh it.", "The remaining notes are on the crystal's structure and ground state.", "Another structure of this formula, one from Alexandria in space group I4/mmm, lies 34 meV per atom below the crystal."]}, "run_times": {"this_property": ["Our DFT code, r²SCAN single point with electric field gradients (6 atoms, 5,488 k-points, spin-polarised): 28 s on 16 vCPUs (AMD EPYC).", "Our DFT code, r²SCAN single point with electric field gradients (6 atoms, 14×14×14 k-mesh, spin-polarised): 64 s on 4 vCPUs (AMD EPYC).", "Our DFT code, r²SCAN single point (6 atoms, 12×12×12 k-mesh, spin-polarised): 47 s on 4 vCPUs (AMD EPYC).", "Together these used 15 vCPU-minutes."]}}